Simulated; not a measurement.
{"formula": "C24H18Cl2N4O2", "space_group": "P-1", "property": "refractive index and optical absorption", "method": {"name": "r²SCAN+rVV10 by independent particles, moved to HSE06's gap, without excitons, local fields, phonons or spin–orbit coupling", "program": "dft", "known_error": "In our tests on three crystals of molecules or rare-gas atoms the refractive index was 6 to 9% too high, partly because their relaxed cells are denser than the measured ones."}, "notes": ["Local fields, which are strong in a molecule or a molecular ion, would lower the index most along its bonds, and can halve the birefringence, though they hardly changed a carbonate's.", "The onsets rest on HSE06's gap, which is too narrow in such crystals, and leave out excitons, which lower a real edge and so take back much of that error, or reverse it. In our two tests, that gap lay 0.3 and 0.4 eV above the measured edge of absorption.", "Coordinates of k are in the reciprocal axes of the conventional cell."], "caution": "The crystal's structure or ground state is in some doubt; see the notes after the results.", "values": {"refractive_index_at_long_wavelengths": 2.07, "electronic_permittivity": 4.44, "refractive_index_at_589_nm": 2.58, "refractive_index_at_589_nm_by_polarisation": {"at 32° from a": 1.66, "at 19° from c": 2.31, "at 34° from b": 3.75}, "birefringence_at_long_wavelengths": 0.973, "birefringence_at_589_nm": 2.081, "abbe_number": null, "onset_of_direct_absorption_at_1_per_μm_eV": 1.97, "onset_above_band_gap_eV": 0.0, "onset_of_direct_absorption_at_10_per_μm_eV": 2.03, "direct_absorption_at_589_nm_per_μm": 12, "efficiency_of_an_ideal_solar_cell_0.5_μm_thick_by_direct_absorption_percent": 23.5}, "structure": {"cell": {"a": 7.479, "b": 7.865, "c": 8.974, "alpha": 80.62, "beta": 78.4, "gamma": 75.11}, "sites": [["C", "2i", 0.0224, 0.0524, 0.1375], ["C", "2i", 0.031, 0.7335, 0.6945], ["C", "2i", 0.0786, 0.8231, 0.9638], ["C", "2i", 0.1042, 0.8711, 0.1038], ["C", "2i", 0.1313, 0.6054, 0.7886], ["C", "2i", 0.1558, 0.6478, 0.9286], ["C", "2i", 0.253, 0.5249, 0.0389], ["C", "2i", 0.2661, 0.5889, 0.1755], ["C", "2i", 0.3343, 0.3464, 0.0187], ["C", "2i", 0.3564, 0.4718, 0.2882], ["C", "2i", 0.422, 0.2344, 0.1313], ["C", "2i", 0.4322, 0.2967, 0.2665], ["H", "2i", 0.0051, 0.7103, 0.5859], ["H", "2i", 0.131, 0.0131, 0.3419], ["H", "2i", 0.1887, 0.4739, 0.7532], ["H", "2i", 0.279, 0.0131, 0.5301], ["H", "2i", 0.3282, 0.2956, 0.9148], ["H", "2i", 0.364, 0.5235, 0.3911], ["H", "2i", 0.3939, 0.8889, 0.4079], ["H", "2i", 0.4843, 0.0959, 0.1172], ["H", "2i", 0.5012, 0.2065, 0.3534], ["O", "2i", 0.2663, 0.9307, 0.4631], ["N", "2i", 0.0444, 0.1015, 0.2669], ["N", "2i", 0.1941, 0.7605, 0.2038], ["Cl", "2i", 0.3109, 0.1722, 0.6819]], "relaxed_in": "r²SCAN+rVV10", "starting_structure": "a measured one from the Crystallography Open Database"}, "ground_state": {"method": "r²SCAN+rVV10", "program": "dft", "energy_above_hull_meV_per_atom": 190, "magnetic_order": "none"}, "notes_on_the_results": {"notes": ["Every transition is moved up by 0.49 eV, which makes the least direct gap 1.97 eV, as in HSE06. That is also its band gap.", "The transition across r²SCAN+rVV10's least direct gap, at the zone-boundary point k = (0, 0.5, 0.5), is allowed: its Kane energy 2|p|²/m is 1.44 eV, as a mean over polarisations.", "Some polarisation reaches 1 per μm at 1.97 eV, and at 2.38 eV all of them do, a spread of 0.42 eV. The first polarisation lies at 31° from b and the last at 42° from c, 87° apart.", "Up to 9 eV, the mean ε₂, smoothed by 0.1 eV, has 5 peaks, of which the lowest in energy and the most prominent are 4.5 at 2.3 eV, 4.0 at 3.9 eV, 2.8 at 4.9 eV and 1.7 at 7.2 eV.", "Light of 589 nm lies above the direct gap, so the index there is the real part of a complex one, which we haven't tested and which can change fast with the wavelength. The mean index doesn't rise from 656 nm to 486, where it is 2.53 and 1.84, so it has no Abbe number.", "The mean indices, the absorption, its onsets and the efficiency are from n and k averaged over the three principal polarisations, whose permittivities are the eigenvalues of the complex tensor. The electronic permittivity is the mean of those eigenvalues in the static limit, and so needn't be the mean index squared. At 589 nm the three polarisations have indices of 1.67, 2.32 and 3.75, and coefficients 4πk/λ of 0.13, 0.16 and 37 per μm. The onsets that are given for single polarisations are for linear ones, which needn't be these. Where the polarisations differ much, a real film or powder can be far from their mean, depending on its grains' size and orientation.", "Sunlight (AM1.5G) offers 15.4 mA/cm² above the band gap of 1.97 eV, of which a film 500 nm thick on a mirror, with no reflection at its front, absorbs 15.3. With only the radiative loss of a perfect absorber with that gap, a film's efficiency would be 23.5%.", "The remaining notes are on the crystal's structure and ground state.", "In our tests on crystals of molecules, so narrow a gap in r²SCAN+rVV10 was typically 25 to 40% narrower than HSE06's, which may itself be too narrow."]}, "run_times": {"this_property": ["HSE06 single point with band energies (50 atoms, 36 k-points, bands at 6 k-points): 46 s on 32 vCPUs (Intel Xeon).", "r²SCAN+rVV10 single point with independent-particle optics (50 atoms, 45 k-points, 201 bands, k·p interpolation between the k-points): 55 s on 16 vCPUs (Intel Xeon).", "r²SCAN+rVV10 single point with independent-particle optics (50 atoms, 45 k-points, 1 k-point for the optics, 60 empty bands): 34 s on 16 vCPUs (Intel Xeon).", "Together these used 48 vCPU-minutes."]}}